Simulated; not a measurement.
{"formula": "Li3BO3", "space_group": "P2_1/c", "property": "relaxed structure and formation energy", "method": {"name": "r²SCAN", "program": "dft", "known_error": "On oxides and halides in our tests, it missed measured formation enthalpies by 0.07 eV per atom and volumes by 1% on average. Its competing phases and elements may have used one too. Put on one zero, their energies agreed within 0.13 meV per atom in nine of ten, but about one magnetic run in fifty ended in another state."}, "notes": ["A learned potential took the relaxation's first steps, and DFT finished it. No distortion of lower symmetry was looked for, except any that an order of spins or orbitals brings, so the crystal may be unstable against one.", "The hull is built from a list of measured and predicted phases of these elements, in the same method. Most of those were relaxed by a learned potential and then loosely by DFT, which in a few left the potential's cell as it was.", "A label such as Li1 counts that element's sites, in the structure's order.", "The formation energy is relative to bcc Li, α-rhombohedral B and O₂ molecules.", "Our list of phases has no other structure of this formula, so none was compared.", "The gap in r²SCAN is typically 20 to 30% too narrow, by our tests."], "values": {"formation_energy_eV_per_atom": -2.42, "energy_above_hull_meV_per_atom": 0, "cohesive_energy_eV_per_atom": 5.2, "band_gap_eV": 6.13, "gap_is_direct": true, "least_direct_gap_eV": 6.13, "density_g_per_cm3": 2.2, "volume_Å3_per_atom": 8.59, "magnetic_order": "none", "dimensions_of_bonding": 3, "is_polar": false, "nearest_neighbours_Å": {"B–O": 1.37, "Li–O": 1.93}, "neighbours": {"Li1": "5 O (4 at 1.94 to 2.01 and 1 at 2.43 Å)", "Li2": "4 O (2 at 1.93, 1 at 1.94 and 1 at 1.95 Å) [LiO₄ tetrahedron, angles 96 to 115°]", "Li3": "4 O (1 at 1.95, 1 at 1.97 and 2 at 2.00 Å) [LiO₄, with angles of 99 to 125°; 1 more O at 2.57 Å]", "B": "3 O (1 at 1.37, 1 at 1.38 and 1 at 1.39 Å)", "O1": "1 B at 1.39 Å and 5 Li (4 at 1.93 to 2.01 and 1 at 2.43 Å)", "O2 and O3": "1 B at 1.37 to 1.38 Å and 4 Li at 1.93 to 2.01 Å"}, "shortest_distances_of_other_pairs_Å": {"Li–B": 2.33, "Li–Li": 2.36}, "lowest_mixture_of_other_formulas": [{"formula": "Li5BO4", "space_group": "Pbca", "share_of_atoms": 0.612, "formation_energy_eV_per_atom": -2.245, "structure_is_from": "the Materials Project"}, {"formula": "Li6B4O9", "space_group": "P2_1/c", "share_of_atoms": 0.388, "formation_energy_eV_per_atom": -2.502, "structure_is_from": "the Materials Project"}], "energy_above_that_mixture_meV_per_atom": -76}, "measured": ["Measured at an unlisted temperature: a = 3.265 Å, b = 9.180 Å, c = 8.316 Å and β = 101.05° (Stewner, Acta Crystallographica B 27, 904, 1971; COD 2106065). The relaxed volume is 1.7% smaller. In the measured cell, the relaxed fractional coordinates put every atom within 0.02 Å of its measured place.", "Measured: volume 8.74 Å³/atom (diffraction)."], "structure": {"cell": {"a": 3.24, "b": 9.143, "c": 8.272, "beta": 101}, "sites": [["Li", "4e", 0.0087, 0.2324, 0.4826], ["Li", "4e", 0.2239, 0.0231, 0.8879], ["Li", "4e", 0.4076, 0.5729, 0.8671], ["B", "4e", 0.302, 0.1861, 0.2458], ["O", "4e", 0.1363, 0.1736, 0.7215], ["O", "4e", 0.2725, 0.0935, 0.1118], ["O", "4e", 0.4728, 0.1375, 0.4015]], "relaxed_in": "r²SCAN", "before_relaxation": {"source": "a measured one from the Crystallography Open Database", "space_group": "P2_1/c", "cell": {"a": 3.265, "b": 9.18, "c": 8.316, "beta": 101.05}, "sites": [["Li", "4e", 0.0066, 0.233, 0.4825], ["Li", "4e", 0.229, 0.0229, 0.887], ["Li", "4e", 0.4068, 0.5712, 0.8669], ["B", "4e", 0.302, 0.1859, 0.246], ["O", "4e", 0.1388, 0.1751, 0.7218], ["O", "4e", 0.2755, 0.0936, 0.1138], ["O", "4e", 0.4744, 0.1388, 0.4004]]}}, "notes_on_the_results": {"notes": ["Through its 5 O, Li1 shares edges with 3 Li and 2 B, and corners with 11 Li (Li–O–Li 100 to 150°) and 1 B. Through its 4 O, Li2 shares edges with 3 Li, and corners with 7 Li (Li–O–Li 85 to 150°) and 4 B. Through its 4 O, Li3 shares edges with 3 Li, and corners with 8 Li (Li–O–Li 85 to 139°) and 4 B. Through its 3 O, B shares edges with 2 Li, and corners with 9 Li.", "The relaxed crystal is itself among the listed phases, one from the Materials Project, and the Materials Project or the COD lists a sample in its space group.", "No moments survive from a start with parallel spins.", "The band gap is direct, at Γ."]}, "run_times": {"relaxation_and_ground_state": ["The learned potential PET-MAD, first guess at the structure, which DFT may not use (28 atoms): 15 s on 4 vCPUs (Intel Xeon).", "r²SCAN single point, 2 runs (28 atoms): 4 s (48 k-points, spin-polarised) and 14 s (180 k-points) on 16 vCPUs.", "r²SCAN relaxation (28 atoms, 48 k-points, 5 steps): 10 s on 16 vCPUs (AMD EPYC).", "r²SCAN single point with band energies, 2 runs (28 atoms, 48 k-points): 5 s (bands at 106 k-points) and 6 s (bands at 15 k-points) on 16 vCPUs (AMD EPYC).", "Together these used 11 vCPU-minutes."]}}